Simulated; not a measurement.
{"formula": "Ba4CaMo3O12", "space_group": "Immm", "property": "relaxed structure and formation energy", "method": {"name": "r²SCAN+U (U = 2.7 eV on Mo)", "program": "dft", "known_error": "On oxides and halides with a U in our tests, it missed measured formation enthalpies by 0.03 eV per atom and volumes by 1% on average. Its competing phases and elements may have used any of our builds. Put on one zero, their energies agreed within 0.13 meV per atom in nine of ten, but about one magnetic run in fifty ended in another state."}, "notes": ["A learned potential took the relaxation's first steps, and DFT finished it. No distortion of lower symmetry was looked for, except any that an order of spins or orbitals brings, so the crystal may be unstable against one.", "The hull is built from a list of measured and predicted phases of these elements, in the same method. Most of those were relaxed by a learned potential and then loosely by DFT, which in a few left the potential's cell as it was.", "The energies of the metals with a U, and of O₂, F₂ and Cl₂, each have a shift that is fitted to measured formation enthalpies.", "A label such as Mo1 counts that element's sites, in the structure's order.", "The formation energy is relative to bcc Ba, fcc Ca, Mo's fitted energy and O₂'s fitted energy.", "Our list of phases has no other structure of this formula, so none was compared.", "The gap in r²SCAN+U may be too narrow, but a U on Mo or W can also open a gap in a crystal that is really a metal.", "r²SCAN+U can choose the wrong magnetic order, or give one to a crystal that really has none.", "With a U, an order of the d orbitals can distort a crystal far more than it really does."], "caution": "Some of these results are doubtful; see the notes after them.", "values": {"formation_energy_eV_per_atom": -2.764, "energy_above_hull_meV_per_atom": 18, "band_gap_eV": 0.76, "density_g_per_cm3": 6.26, "volume_Å3_per_atom": 14.17, "magnetic_order": "antiferromagnetic", "kind_of_order_is_decided_in_this_method": true, "net_moment_μB_per_formula_unit": 0.0, "dimensions_of_bonding": 3, "is_polar": false, "nearest_neighbours_Å": {"Mo–O": 1.87, "Ca–O": 2.2, "Ba–O": 2.92}, "neighbours": {"Ba": "12 O (6 at 2.92, 2 at 2.93 and 4 at 2.94 Å) [BaO₁₂ cuboctahedron]", "Ca": "6 O (2 at 2.20, 2 at 2.24 and 2 at 2.28 Å) [CaO₆ octahedron]", "Mo1 and Mo3": "6 O at 1.87 to 2.09 Å [MoO₆ octahedron, uneven bonds]", "Mo2": "6 O (2 at 1.95, 2 at 2.07 and 2 at 2.13 Å) [MoO₆ octahedron]", "O1, O3 and O5": "1 Mo at 1.87 to 1.95 Å, 1 Ca at 2.20 to 2.28 Å and 4 Ba at 2.92 to 2.94 Å", "O2, O4 and O6": "2 Mo at 2.02 to 2.13 Å (180° apart) and 4 Ba at 2.92 to 2.94 Å"}, "shortest_distances_of_other_pairs_Å": {"Ba–Ca": 3.58, "Ba–Mo": 3.58}, "lowest_mixture_of_other_formulas": [{"formula": "Ba2CaMoO6", "space_group": "Fm-3m", "share_of_atoms": 0.5, "formation_energy_eV_per_atom": -2.923, "structure_is_from": "the Materials Project"}, {"formula": "BaMoO3", "space_group": "P4/mmm", "share_of_atoms": 0.5, "formation_energy_eV_per_atom": -2.641, "structure_is_by_analogy": true}], "energy_above_that_mixture_meV_per_atom": 18}, "structure": {"cell": {"a": 8.214, "b": 8.302, "c": 8.314}, "sites": [["Ba", "8k", 0.25, 0.25, 0.25], ["Ca", "2a", 0, 0, 0], ["Mo", "2b", 0, 0.5, 0.5], ["Mo", "2c", 0.5, 0.5, 0], ["Mo", "2d", 0.5, 0, 0.5], ["O", "4e", 0.2728, 0, 0], ["O", "4f", 0.2485, 0.5, 0], ["O", "4g", 0, 0.2742, 0], ["O", "4h", 0, 0.2563, 0.5], ["O", "4i", 0, 0, 0.2649], ["O", "4j", 0.5, 0, 0.2513]], "relaxed_in": "r²SCAN+U (U = 2.7 eV on Mo)", "before_relaxation": {"source": "a calculated one from the Alexandria database", "space_group": "Im-3m", "cell": {"a": 8.395}, "sites": [["Ba", "8c", 0.25, 0.25, 0.25], ["Ca", "2a", 0, 0, 0], ["Mo", "6b", 0, 0.5, 0.5], ["O", "12d", 0.25, 0, 0.5], ["O", "12e", 0.2701, 0, 0]]}}, "notes_on_the_results": {"notes": ["The crystal's structure is within 0.1 Å of space group I4/mmm.", "The crystal's relaxation began in space group Im-3m with 20 atoms in the primitive cell, and didn't keep that symmetry.", "Through its 12 O, Ba shares faces with 6 Ba, 2 Ca and 6 Mo, and corners with 12 Ba. Through its 6 O, Ca shares faces with 8 Ba, and corners with 6 Mo. Through its 6 O, each Mo shares faces with 8 Ba, and corners with 2 Ca and 4 Mo (Mo–O–Mo 180°).", "Occupations of the d shells' natural orbitals, out of 1 for each spin, with U = 2.7 eV on Mo: Mo1, majority 0.96, 0.41, 0.38, 0.35, 0.34 and minority 0.38, 0.34 × 2, 0.30, 0.28; Mo2, majority 0.95 × 2, 0.38, 0.35, 0.31 and minority 0.34, 0.29, 0.24, 0.22, 0.16; Mo3, majority 0.96, 0.41, 0.40, 0.39, 0.34 and minority 0.38, 0.34, 0.33, 0.30, 0.22.", "The electrons with a U may settle in several states, and this is the lowest that a search found in this cell. The orbitals with a U have less symmetry than the starting structure, and the atoms were free to follow.", "Whether the band gap is direct is left open, since the calculated cell, of 40 atoms, is nearly 8 copies of a smaller one, whose bands it folds together."]}, "run_times": {"relaxation_and_ground_state": ["The learned potential PET-MAD, first guess at the structure, which DFT may not use (20 atoms): 11 s on 4 vCPUs (Intel Xeon).", "r²SCAN+U single point, 3 runs (20 atoms, 32 k-points, spin-polarised): 23 to 40 s each on 4 vCPUs (AMD EPYC), summing to 1.7 min.", "r²SCAN+U search for the lowest filling of the orbitals, 3 runs (spin-polarised, light settings): from 28 s (40 atoms, 4 k-points) to 5.6 min (20 atoms, 2×2×2 k-mesh) on 4 vCPUs (AMD EPYC), summing to 11 min.", "r²SCAN+U single point, 14 runs (20 atoms): from 15 s (4×4×4 k-mesh, light settings) to 1.7 min (32 k-points, spin-polarised) on 4 vCPUs (AMD EPYC), summing to 7.8 min.", "r²SCAN+U single point, 13 runs (spin-polarised): from 10 s (40 atoms, 3×3×3 k-mesh, light settings) to 39 s (40 atoms, 32 k-points, light settings) on 16 vCPUs (AMD EPYC), summing to 4.4 min.", "r²SCAN+U relaxation, 8 runs (spin-polarised): from 18 s (20 atoms, 4×4×4 k-mesh, 4 steps) to 79 s (20 atoms, 6×6×6 k-mesh, 9 steps) on 16 vCPUs (AMD EPYC), summing to 4.8 min.", "r²SCAN+U single point with band energies, 3 runs (40 atoms, 96 k-points, spin-polarised): from 27 s (bands at 7 k-points) to 73 s (bands at 73 k-points) on 16 vCPUs (AMD EPYC), summing to 2.5 min.", "Together these used 4.5 vCPU-hours."]}}